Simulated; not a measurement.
{"formula": "CePdAs", "space_group": "P6_3/mmc", "property": "Bader charges", "method": {"name": "r²SCAN, with Bader's analysis of the density", "program": "our DFT code", "known_error": "In our tests on over 100 crystals, our DFT code's and VASP's mean charges of an element differed by 0.01 e in the median, and by about 0.3 e at most, in perchlorates, where our DFT code's match a calculation with all the electrons."}, "notes": ["A Bader charge is not an oxidation state: in a salt it's usually smaller, and in an alloy it also counts how the atoms share the space.", "Our own script averages the atoms' charges, and gives any maximum of the density on a bond between two like atoms of a non-metal or metalloid to those atoms.", "Electrons between the atoms, as in an electride, count as an atom's unless the density has a maximum there.", "The remaining notes are on the crystal's structure and ground state.", "r²SCAN leaves the 4f electron of trivalent Ce at the Fermi level, which can make an insulator a metal. A partly filled 4f shell has several states in r²SCAN, and a calculation can end in one that is up to 0.1 eV per atom above the lowest.", "r²SCAN can give a metal moments that are too large, or that the real one lacks, and can choose the wrong order."], "caution": "The crystal's structure or ground state is in some doubt; see the notes after the results.", "values": {"mean_charges_e": {"Ce": 1.62, "Pd": -0.66, "As": -0.96}, "mean_basin_volumes_Å3": {"Ce": 20.6, "Pd": 21.2, "As": 23.6}}, "structure": {"cell": {"a": 4.382, "c": 7.859}, "sites": [["Ce", "2a", 0, 0, 0], ["Pd", "2c", "1/3", "2/3", 0.25], ["As", "2d", "1/3", "2/3", 0.75]], "relaxed_in": "r²SCAN", "starting_structure": "a calculated one from the Materials Project"}, "ground_state": {"method": "r²SCAN", "program": "our DFT code", "energy_above_hull_meV_per_atom": 0, "magnetic_order": "ferromagnetic", "kind_of_order_is_decided_in_this_method": false}, "notes_on_the_results": {"notes": ["The remaining notes are on the crystal's structure and ground state.", "Learned potentials relaxed some other structures of this formula and put them higher, and DFT didn't calculate them, so one may still be lower.", "The magnetic order is undecided, since the lowest states are too close to rank with confidence.", "The ground state's bands, in r²SCAN, touch or overlap only slightly, and that functional can close a real gap."]}, "run_times": {"this_property": ["Our DFT code, r²SCAN single point with Bader charges (6 atoms, 1,008 k-points, spin-polarised): 2.3 min on 4 vCPUs (AMD EPYC)."]}}